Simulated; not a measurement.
{"formula": "KMnF3", "space_group": "Pm-3m", "property": "dielectric response", "method": {"name": "r²SCAN+U (U = 1.7 eV on Mn) finite displacements for the vibrations and the Born charges, by forces and Berry phases, and HSE06 perturbation theory for the electronic permittivity, at 0 K, in its magnetic order", "program": "dft", "known_error": "In our tests of this method on magnetic insulators in which HSE06 gave a value, most of them with a U, the electronic permittivity was typically 5% from the measured one (12 crystals, whose mean errors reached 10%), and the static one typically 7% (15, many measured at room temperature, whose mean errors reached 21%)."}, "notes": ["Perturbation theory here doesn't take r²SCAN with spin, so the electronic permittivity is HSE06's, on the same structure.", "The indices and the reflectance, at normal incidence, hold well below the gap and above the vibrations, and the polarisability is by Clausius and Mossotti's relation.", "Tensors have x along a and y in the plane of a and b, and a Born tensor is that of the atom at its site's listed position, with a row for each direction of the field.", "The listed frequencies are harmonic, at Γ and transverse, with each degenerate set given once. Stability away from Γ wasn't calculated.", "The remaining notes are on the crystal's structure and ground state.", "In our tests on five chlorides and bromides, the gap in r²SCAN with a U was up to 1.5 eV too narrow. We have tested no fluoride, whose gap may be several eV too narrow.", "r²SCAN+U can choose the wrong magnetic order, or give one to a crystal that really has none."], "structure": {"cell": {"a": 4.197}, "sites": [["K", "1a", 0, 0, 0], ["Mn", "1b", 0.5, 0.5, 0.5], ["F", "3c", 0, 0.5, 0.5]], "relaxed_in": "r²SCAN+U (U = 1.7 eV on Mn)", "starting_structure": "a measured one from the Crystallography Open Database"}, "values": {"static_permittivity": 12.0, "electronic_permittivity": 2.16, "ionic_permittivity": 9.81, "refractive_index": 1.47, "principal_refractive_indices": [1.468, 1.468, 1.468], "birefringence": 0.0, "reflectance_below_the_gap": 0.036, "electronic_polarisability_Å3_per_formula_unit": 4.91, "static_permittivity_tensor": [[12.0, 0, 0], [0, 12.0, 0], [0, 0, 12.0]], "electronic_permittivity_tensor": [[2.16, 0, 0], [0, 2.16, 0], [0, 0, 2.16]], "born_charges_e": [{"site": "K", "mean": 1.19}, {"site": "Mn", "mean": 2.32}, {"site": "F", "mean": -1.17, "tensor": [[-1.76, 0, 0], [0, -0.87, 0], [0, 0, -0.87]]}], "infrared_active_frequencies_cm-1": [92, 181, 418], "permittivity_that_each_adds": [7.27, 1.79, 0.76], "other_optical_frequencies_cm-1": [114], "highest_polar_longitudinal_frequency_cm-1": 505}, "measured": ["Measured: electronic permittivity 2.07 (infrared reflection).", "Measured: electronic permittivity 2.1 (cubic, 300 K, infrared reflection).", "Measured: electronic permittivity 2.1 (cubic perovskite).", "Measured: refractive index 1.4454 (cubic, at 643.3 nm, 298 K).", "Measured: refractive index 1.4472 (cubic, at 579.1 nm, 298 K).", "Measured: static permittivity 9.49 (infrared reflection)."], "ground_state": {"method": "r²SCAN+U", "program": "dft", "energy_above_hull_meV_per_atom": 0, "magnetic_order": "antiferromagnetic"}, "notes_on_the_results": {"notes": ["Of the 9.81 that the ions add to the mean permittivity, 7.27 comes from the vibration at 92 cm⁻¹ (kinetic energy 69% K and 27% F) and 1.79 from that at 181 cm⁻¹ (51% F and 44% Mn). The polar vibrations' mean frequency, weighted by what each adds and taken over inverse squares, is 103 cm⁻¹.", "The lowest optical vibration's kinetic energy is 69% K and 27% F, and the highest one's 84% F and 16% Mn.", "The structure's symmetry forbids piezoelectricity.", "For comparison, the crystal was relaxed again and calculated wholly in PBEsol, with a U of 3.9 eV on Mn. Its volume there is 0.2% larger. Its gap on the k-mesh is then 3.92 eV. That gives a mean electronic permittivity of 2.33 and a static one of 16.2, with the lowest vibration at 76 cm⁻¹. That relaxation, and any run in PBEsol with phonons or Berry phases, count in this record's times, but not in its values."]}, "run_times": {"this_property": ["r²SCAN+U finite-difference Γ-point phonons with their ground state (10 atoms, 4×4×4 k-mesh, spin-polarised): 23 s on 16 vCPUs (Intel Xeon).", "r²SCAN+U single point with Berry-phase polarisation, 5 runs (10 atoms, 4×4×4 k-mesh, spin-polarised): 8 to 20 s each on 4 vCPUs (Intel Xeon), summing to 75 s.", "HSE06 single point (10 atoms, 16 k-points, spin-polarised): 11 s on 16 vCPUs (Intel Xeon).", "HSE06 DFPT permittivity and Born charges with their ground state (10 atoms, 16 k-points, further k-points of its own for the field's response, spin-polarised): 63 s on 16 vCPUs (Intel Xeon).", "PBEsol+U single point, 2 runs (10 atoms, spin-polarised): 6 s (4×4×4 k-mesh) and 6 s (7×7×7 k-mesh) on 4 vCPUs (AMD EPYC).", "PBEsol+U relaxation (10 atoms, 4×4×4 k-mesh, spin-polarised, 4 steps): 6 s on 4 vCPUs (AMD EPYC).", "PBEsol+U single point with band energies, 2 runs (10 atoms, 7×7×7 k-mesh, spin-polarised): 10 s (bands at 12 k-points) and 12 s (bands at 33 k-points) on 4 vCPUs (AMD EPYC).", "PBEsol+U DFPT Γ-point phonons, permittivity and Born charges with their ground state (10 atoms, 4×4×4 k-mesh, further k-points of its own for the field's response, spin-polarised): 58 s on 4 vCPUs (Intel Xeon).", "Together these used 37 vCPU-minutes."]}}